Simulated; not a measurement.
{"formula": "C30H40N2O2S4", "space_group": "P-1", "property": "orbital make-up of the electronic states", "method": {"name": "r²SCAN+rVV10, with Löwdin's projections of the states", "program": "our DFT code", "known_error": "In our tests on 61 crystals, our DFT code and VASP agreed within 0.05 eV on a centre and 1 point on a share nine times in ten, but another choice of orbitals often changes a share by 10 to 60% of itself, and typically moves a centre by 0.1 eV, or by 0.3 for an early metal's d and 0.7 for a metal's p."}, "notes": ["Our DFT code projects the states on free atoms' orbitals, made orthogonal by Löwdin's method, and our own script averages over energy, so counts and shares are approximate.", "A shell's centre is the mean energy of the middle 80% of its filled states, over all its element's atoms, and its marks are the means around their 10% and 90% points. Its count includes its share of the bonds, so a formally empty shell has one too.", "Energies are from the valence-band top, and states are counted down to −12 eV. A shell may have gaps between its marks, so its centre is a mean and needn't be a level. Weight in a distant band can pull a mark far out, and the centre too.", "The shares of the highest filled and the lowest empty state are means over any states that are degenerate with them. Those within 0.3 eV can differ, since a flatter band nearby can outweigh that state.", "The rest of the states lies in shells that aren't named, such as most elements' outer s, or in no orbital, as between the atoms."], "caution": "Some of these results are doubtful; see the notes after them.", "values": {"filled_shells": {"C 2p": {"electrons_per_atom": 2.8, "centre_eV": -5.74, "lower_mark_eV": -9.5, "upper_mark_eV": -2.8}, "H 1s": {"electrons_per_atom": 0.7, "centre_eV": -5.9, "lower_mark_eV": -10.5, "upper_mark_eV": -3.4}, "O 2p": {"electrons_per_atom": 4.7, "centre_eV": -4.21, "lower_mark_eV": -7.6, "upper_mark_eV": -1.7}, "N 2p": {"electrons_per_atom": 3.1, "centre_eV": -5.91, "lower_mark_eV": -10.4, "upper_mark_eV": -1.6}, "S 3p": {"electrons_per_atom": 3.8, "centre_eV": -4.3, "lower_mark_eV": -8.5, "upper_mark_eV": -1.5}}, "shares_within_0.3_eV_of_the_valence_band_top_percent": {"C 2p": 67, "S 3p": 16, "O 2p": 13, "N 2p": 1, "H 1s": 1, "the rest": 2}, "shares_within_0.3_eV_of_the_conduction_band_bottom_percent": {"C 2p": 70, "S 3p": 13, "O 2p": 11, "N 2p": 2, "H 1s": 1, "the rest": 3}, "shares_of_the_highest_filled_state_percent": {"C 2p": 66, "S 3p": 14, "O 2p": 14, "N 2p": 2, "H 1s": 1, "the rest": 2}, "shares_of_the_lowest_empty_state_percent": {"C 2p": 69, "S 3p": 14, "O 2p": 10, "N 2p": 2, "H 1s": 1, "the rest": 3}}, "structure": {"cell": {"a": 8.407, "b": 9.061, "c": 10.213, "alpha": 87.89, "beta": 108.64, "gamma": 108.88}, "sites": [["C", "2i", 0.0232, 0.1842, 0.0694], ["C", "2i", 0.067, 0.0737, 0.0079], ["C", "2i", 0.125, 0.3447, 0.1052], ["C", "2i", 0.1265, 0.8015, 0.3148], ["C", "2i", 0.1509, 0.9627, 0.3717], ["C", "2i", 0.1984, 0.0555, 0.9548], ["C", "2i", 0.2494, 0.8566, 0.7189], ["C", "2i", 0.2528, 0.8313, 0.8679], ["C", "2i", 0.2602, 0.6275, 0.1881], ["C", "2i", 0.2778, 0.422, 0.0714], ["C", "2i", 0.2798, 0.5972, 0.6615], ["C", "2i", 0.2833, 0.341, 0.5743], ["C", "2i", 0.3529, 0.5803, 0.1168], ["C", "2i", 0.3621, 0.7753, 0.6784], ["C", "2i", 0.3669, 0.5183, 0.5893], ["H", "2i", 0.0059, 0.7593, 0.225], ["H", "2i", 0.0363, 0.9579, 0.4023], ["H", "2i", 0.1197, 0.7165, 0.3935], ["H", "2i", 0.1119, 0.812, 0.6487], ["H", "2i", 0.1375, 0.5651, 0.6015], ["H", "2i", 0.1424, 0.3066, 0.5119], ["H", "2i", 0.1617, 0.0476, 0.2937], ["H", "2i", 0.2192, 0.708, 0.8876], ["H", "2i", 0.2701, 0.0043, 0.4624], ["H", "2i", 0.2861, 0.5496, 0.7627], ["H", "2i", 0.298, 0.9825, 0.7089], ["H", "2i", 0.2921, 0.293, 0.6753], ["H", "2i", 0.3301, 0.3608, 0.015], ["H", "2i", 0.3481, 0.2857, 0.5235], ["H", "2i", 0.3565, 0.563, 0.4868], ["H", "2i", 0.3875, 0.8886, 0.938], ["H", "2i", 0.3819, 0.8174, 0.5809], ["H", "2i", 0.4696, 0.6604, 0.0986], ["H", "2i", 0.4952, 0.8089, 0.7562], ["H", "2i", 0.5093, 0.5516, 0.647], ["O", "2i", 0.3383, 0.1461, 0.9441], ["N", "2i", 0.1359, 0.8948, 0.9086], ["S", "2i", 0.0797, 0.4744, 0.1982], ["S", "2i", 0.3158, 0.8146, 0.2598]], "relaxed_in": "r²SCAN+rVV10", "starting_structure": "a measured one from the Crystallography Open Database"}, "ground_state": {"method": "r²SCAN+rVV10", "program": "our DFT code", "energy_above_hull_meV_per_atom": 129, "magnetic_order": "none"}, "notes_on_the_results": {"notes": ["What a shell has below the lowest energy that is counted, as in the 2s bands of N, O and F, is left out, so its count can be short. That limit may run through a band here, so the marks and centres of H 1s and N 2p may depend on it.", "The remaining notes are on the crystal's structure and ground state.", "Its volume ends 7% smaller than in the measured structure from which it began. The calculation leaves out thermal and zero-point expansion.", "In our tests on crystals of molecules, so narrow a gap in r²SCAN+rVV10 was typically 25 to 40% narrower than HSE06's, which may itself be too narrow."]}, "run_times": {"this_property": ["Our DFT code, r²SCAN+rVV10 single point with density of states (78 atoms, 36 k-points, 336-point k-mesh for the density of states): 5.0 min on 16 vCPUs (Intel Xeon)."]}}